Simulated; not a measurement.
{"formula": "B", "space_group": "R-3m", "property": "quasiparticle band gap", "method": {"name": "G₀W₀ from r²SCAN, without phonons or spin–orbit coupling", "program": "dft", "known_error": "In our tests on 44 semiconductors without heavy atoms, none an oxide, G₀W₀ from r²SCAN missed the measured band gap by 0.15 eV on average, and was more often too wide."}, "notes": ["The DFT code gives the quasiparticle levels, and our own scripts extrapolate them in plane waves and k-points and interpolate them onto a denser mesh of k-points.", "Coordinates of k are in the reciprocal axes of the conventional cell."], "caution": "Some of these results are doubtful; see the notes after them.", "structure": {"cell": {"a": 4.899, "c": 12.514}, "sites": [["B", "18h", 0.1185, 0.8815, 0.3914], ["B", "18h", 0.1371, 0.8629, 0.1424]], "relaxed_in": "r²SCAN", "starting_structure": "a measured one from the Crystallography Open Database"}, "values": {"band_gap_eV": 2.14, "gap_type": "indirect", "valence_top_at": "zone-boundary point k = (0, 0, 1.5)", "conduction_bottom_at": "Γ", "least_direct_gap_eV": 2.51, "least_direct_gap_at": "Γ", "numerical_error_eV": 0.06, "quasiparticle_weight_at_valence_top": 0.8, "quasiparticle_weight_at_conduction_bottom": 0.82, "gap_between_the_same_states_in_r²SCAN_eV": 1.67, "gap_between_the_same_states_with_bare_exchange_eV": 6.5}, "measured": ["Measured on B (phase not stated): band gap 1.55 eV (298 K).", "Measured on B (phase not stated): band gap 1.5 eV (300 K).", "Measured on B (β-B, R-3m): band gap 1.5 eV.", "Measured on B (amorphous): smallest direct gap 1.38 eV (film, from spectral dependence of imaginary permittivity, optical constants).", "Measured on B (amorphous): smallest direct gap 2.08 eV (298 K, onset of direct absorption, tentative assignment, 0.37 um film, optical absorption)."], "ground_state": {"method": "r²SCAN", "program": "dft", "energy_above_hull_meV_per_atom": 0, "band_gap_eV": 1.61, "magnetic_order": "none"}, "notes_on_the_results": {"notes": ["In r²SCAN the conduction-band bottom is at a point near k = (0, 0.59, 0.41), where G₀W₀'s band is too near its own bottom to tell which is lower.", "In r²SCAN, G₀W₀'s two edge states lie 0.07 eV farther apart than r²SCAN's own band edges.", "On 64 k-points, with the screening and the empty bands cut off at 100 eV, G₀W₀'s gap is an unconverged 2.01 eV. Extrapolating the mesh, from 27 and 64 points, changes that by −0.04 eV. Extrapolating the basis, by runs with harder PAW files and cutoffs of up to 400 eV on a coarser mesh, and by a remainder that is fitted to higher cutoffs in small cells, changes it by +0.17 eV. The numerical error is about ±0.06 eV, mostly from the basis.", "The remaining notes are on the crystal's structure and ground state.", "Learned potentials relaxed some other structures of this formula and put them higher, and DFT didn't calculate them, so one may still be lower."]}, "run_times": {"this_property": ["G₀W₀@r²SCAN quasiparticle energies with their ground state, 6 runs (12 atoms): from 6 s (2×2×2 k-mesh, 215 bands, 100 eV screening cutoff) to 12 min (2×2×2 k-mesh, 1,593 bands, 400 eV screening cutoff) on 4 vCPUs (Intel Xeon), summing to 15 min.", "r²SCAN single point with band energies (12 atoms, 5×5×5 k-mesh, bands at 13 k-points): 3 s on 4 vCPUs (Intel Xeon).", "Together these used 61 vCPU-minutes."]}}